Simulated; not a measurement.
{"film": "amorphous In–Ga oxide (In:Ga = 2:1)", "defect": "one added H", "method": "Plane-wave PAW DFT in VASP 6.6.1, with the potentials In_d, Ga_d_GW, Zn, O and H, at 450 eV, in a periodic amorphous cell of about 72 metal atoms, made self-consistent at the one k-point (¼, ¼, ¼). Each run begins with a rough one in PBEsol, which in a charged cell gives a BRMIX warning, as it starts from neutral atoms. Every run is a single point at a structure that r²SCAN relaxed in our DFT code, in a cell that a learned potential had quenched. A defect's structure is a minimum from a search about one site. It needn't be the lowest there, nor its charge the stable one. The cell has one defect for about 100 O, and a uniform background cancels any charge. Its O are matched to the perfect film's by the least movement, which also names any vacant site, and a distance from the defect is from the nearest of that site and its H. r²SCAN and LAK are meta-GGAs, and HSE06 is a screened hybrid. A quadrupole coupling, as NMR sees it, is C_Q = eQV_zz/h, where V_zz is the largest principal value in size of the electric field gradient at the nucleus, with the atoms at rest and no spin. η is that tensor's asymmetry, from 0 to 1, and near 1 the sign of C_Q means little. Q is 2.85783 for ²H, −25.58 for ¹⁷O, 772 for ¹¹⁵In, 107 for ⁷¹Ga and 122 for ⁶⁷Zn, in mb (Pyykkö, Mol. Phys. 116, 1328, 2018), the last good to 8%. The cores are frozen, so their polarisation is left out. The atoms described are any H, any hydroxyl's O, the nearest metal to any H on metal and, where electrons are trapped, the nearby metal or pair of metals whose spheres gain most s electrons in r²SCAN. Beside an H, those must also match the metals that hold the electrons in our DFT code. If that leaves no O or no metal, the most changed one is added, which is that within 4 Å whose 1s level the defect moves most, up or down. In, Ga and Zn count as bonded to O within 2.65, 2.35 and 2.5 Å, and to H within 2.45, 2.2 and 2.25, and H to O within 1.3.", "film's_making": "The film is modelled by 8 cubic, periodic and stoichiometric cells of 180 atoms, with no surface and no hydrogen of their own. A learned potential cooled each from a melt, at 10 K/ps from 1,900 to 700 K, at no pressure. r²SCAN relaxed the cells to zero pressure, though a cube keeps a shear stress of about 1 GPa, and aged them: it put a vacancy (neutral, and +2) or a proton at each O, or a hydride beside each metal atom, relaxed, undid that and relaxed again, and kept any form that was over 0.04 eV lower with no O–O or metal–metal bond. A wider search can still find lower ones. A sputtered or ALD film isn't made so, and its structure may differ.", "known_errors": "Against PySCF's r²SCAN with all electrons in 11 small molecules, the gradients at In, Ga and Zn were on average 10 to 12% too small with the usual potentials, and 2 to 4% with semicore ones, which free the next s and p shells. With either they were about 4% too small at O, and 3% too large at H. In four cells of amorphous InGaZnO₄, semicore potentials raised In's by 10%, Ga's by 9% and Zn's by 4%. No value here is corrected for that. In five defects' cells with the usual potentials, a cutoff of 600 eV or four k-points moved an element's in r²SCAN by under 1% on average. No larger cell was tried, and no second code has repeated a film.", "lab_check": "Against seven measured couplings of Zn, Ga and O in crystalline oxides and hydroxides, r²SCAN's median miss was 20%, which misses our bar of 15%, LAK's 20% and HSE06's 18%. r²SCAN's were 20 to 26% too small at three Ga, 43% at the one Zn, and up to 17% too large at three O. With semicore potentials, which we tried afterwards, its median miss was 18%. We found none at In or H, or in a film.", "series": "Quadrupole couplings: added H atoms in amorphous In–Ga oxide (In:Ga = 2:1)", "cell": {"name": "cell 5, site 160", "atoms_with_no_defect": "In48 Ga24 O108", "side_Å": 13.2, "film's_density_g/cm³": 6.44}, "charge": "+1", "hydrogen_is": "a hydroxyl", "atoms_within_4_Å_of_the_defect_or_described_below,_by_their_numbers_in_this_cell,_xyz_in_Å": "H 180: 0.00 0.00 0.00; O 157: -0.83 -0.52 0.08; O 115: 1.18 1.39 0.03; Ga 57: -0.84 -1.25 1.87; O 80: 1.03 -1.32 1.90; In 26: -2.29 0.66 -1.09; Ga 49: -0.01 2.79 0.50; Ga 61: 2.18 1.01 -1.54; O 73: -1.70 2.28 0.22; O 110: 2.02 -0.73 -2.14; In 24: 2.52 0.23 1.70; Ga 64: -1.49 -2.55 -0.89; O 135: -1.64 0.60 2.67; O 173: -2.30 -1.29 -1.98; O 121: -1.13 1.84 -2.60; O 160: 0.15 -3.04 -1.54; O 118: -1.78 -2.76 0.93; O 102: 3.79 -0.63 0.20; O 74: 0.23 3.20 2.31", "nuclei": [{"nucleus": "²H of atom 180", "is": "a hydroxyl's H", "neighbours_(and_how_many_O_each_metal_has)": "nearest O at 0.983 and 1.82 Å; its O has Ga at 1.93 Å (5 O), In at 2.21 Å (6 O), Ga at 2.34 Å (5 O)", "C_Q_MHz": {"r²SCAN": 0.237, "LAK": 0.236, "HSE06": 0.238}, "η": {"r²SCAN": 0.09, "LAK": 0.09, "HSE06": 0.09}}, {"nucleus": "¹⁷O of atom 157", "is": "a hydroxyl's O", "neighbours_(and_how_many_O_each_metal_has)": "Ga at 1.93 Å (5 O), In at 2.21 Å (6 O), Ga at 2.34 Å (5 O); H at 0.983 Å", "from_the_defect_Å": 0.98, "in_the_perfect_film": "Ga at 1.80 Å (4 O), Ga at 1.92 Å (5 O), In at 2.16 Å (6 O)", "moved_from_there_Å": 0.72, "in_the_perfect_film_in_r²SCAN": {"C_Q_MHz": 5.27, "η": 0.59}, "C_Q_MHz": {"r²SCAN": -5.24, "LAK": -5.48, "HSE06": 5.34}, "η": {"r²SCAN": 1.0, "LAK": 0.89, "HSE06": 0.97}}, {"nucleus": "⁷¹Ga of atom 64", "is": "the most changed metal within 4 Å", "neighbours": "O at 1.83, 1.86, 1.86, 2.02 and 2.34 Å; nearest metal In at 3.11 Å", "from_the_defect_Å": 3.08, "in_the_perfect_film": "O at 1.85, 1.87, 1.92, 1.92 and 2.24 Å; nearest metal In at 3.17 Å", "moved_from_there_Å": 0.16, "in_the_perfect_film_in_r²SCAN": {"C_Q_MHz": 16.8, "η": 0.47}, "C_Q_MHz": {"r²SCAN": 26.4, "LAK": 26.8, "HSE06": 27.3}, "η": {"r²SCAN": 0.02, "LAK": 0.02, "HSE06": 0.03}}], "other_atoms_within_4_Å": {"columns": "the atom (and its neighbours), its distance from the defect in Å, C_Q in MHz in the perfect film in r²SCAN, the same here in r²SCAN, LAK and HSE06, and η here in r²SCAN", "rows": ["O 115 (InGa2) 1.82 5.92 5.04 4.84 5.18 0.81", "Ga 57 (5 O, was 4 O) 2.40 30.9 -23.1 -23.2 -23.9 0.94", "O 80 (InGa2) 2.54 5.79 5.66 5.19 5.93 0.38", "In 26 (6 O) 2.62 149 -107 -106 -113 0.30", "Ga 49 (4 O) 2.83 -15.1 -15.7 -15.8 -16.3 0.51", "Ga 61 (4 O) 2.85 -16.5 -17.2 -17.3 -18.0 0.49", "O 73 (In2Ga) 2.86 5.00 4.92 4.54 5.13 0.56", "O 110 (In2Ga) 3.03 5.33 5.32 4.91 5.59 0.88", "In 24 (6 O) 3.05 221 225 224 236 0.03", "O 135 (In3Ga) 3.20 3.67 3.18 3.10 3.24 0.84", "O 173 (In2Ga) 3.30 3.90 4.25 3.82 4.57 0.14", "O 121 (In2Ga) 3.38 4.62 4.44 4.13 4.66 0.20", "O 160 (InGa2) 3.41 5.01 5.07 4.78 5.27 0.54", "O 118 (Ga3, was InGa2) 3.42 5.18 4.40 4.05 4.62 0.43", "O 102 (In4) 3.85 -1.55 1.60 1.57 -1.68 1.00", "O 74 (In3Ga) 3.96 2.02 -1.97 -1.87 -2.03 0.90"]}, "run_times": ["r²SCAN ground state, with core levels and field gradients, in VASP, 2 runs (180 to 181 atoms): 672 to 953 s each on 16 vCPUs (AMD EPYC, Intel Xeon).", "LAK ground state, with core levels and field gradients, in VASP (181 atoms): 759 s on 16 vCPUs (AMD EPYC).", "HSE06 ground state, with core levels and field gradients, in VASP (181 atoms): 3,776 s on 16 vCPUs (AMD EPYC)."]}